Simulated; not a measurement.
{"formula": "Rb2KAsBr6", "space_group": "Fm-3m", "property": "relaxed structure and formation energy", "method": {"name": "r²SCAN+rVV10", "program": "dft"}, "notes": ["A learned potential took the relaxation's first steps, and DFT finished it. No distortion of lower symmetry was looked for, except any that an order of spins or orbitals brings, so the crystal may be unstable against one.", "The hull is built from a list of measured and predicted phases of these elements, in the same method. Most of those were relaxed by a learned potential and then loosely by DFT, which in a few left the potential's cell as it was.", "The formation energy is relative to bcc Rb, bcc K, grey As and solid Br₂.", "Our list of phases has no other structure of this formula, so none was compared.", "The relaxed crystal is itself among the listed phases, one from the Materials Project.", "The gap of a halide in r²SCAN+rVV10 is typically 25 to 35% too narrow, by our tests."], "structure": {"cell": {"a": 11.305}, "sites": [["Rb", "8c", 0.25, 0.25, 0.25], ["K", "4a", 0, 0, 0], ["As", "4b", 0.5, 0.5, 0.5], ["Br", "24e", 0.2676, 0, 0]], "relaxed_in": "r²SCAN+rVV10", "before_relaxation": {"source": "a calculated one from the Materials Project", "space_group": "Fm-3m", "cell": {"a": 11.601}, "sites": [["Rb", "8c", 0.25, 0.25, 0.25], ["K", "4a", 0, 0, 0], ["As", "4b", 0.5, 0.5, 0.5], ["Br", "24e", 0.2704, 0, 0]]}}, "values": {"formation_energy_eV_per_atom": -1.346, "energy_above_hull_meV_per_atom": 76, "cohesive_energy_eV_per_atom": 2.8, "band_gap_eV": 3.17, "gap_is_direct": true, "least_direct_gap_eV": 3.17, "density_g_per_cm3": 3.51, "volume_Å3_per_atom": 36.12, "magnetic_order": "none", "dimensions_of_bonding": 3, "is_polar": false, "nearest_neighbours_Å": {"As–Br": 2.63, "K–Br": 3.03, "Rb–Br": 4.0}, "neighbours": {"Rb": "12 Br at 4.00 Å [RbBr₁₂ cuboctahedron]", "K": "6 Br at 3.03 Å [KBr₆ octahedron]", "As": "6 Br at 2.63 Å [AsBr₆ octahedron]", "Br": "1 As at 2.63 Å, 1 K at 3.03 Å and 4 Rb at 4.00 Å"}, "lowest_mixture_of_other_formulas": [{"formula": "Rb3As2Br9", "space_group": "P6_3/mmc", "share_of_atoms": 0.7, "formation_energy_eV_per_atom": -1.183, "structure_is_from": "Alexandria"}, {"formula": "KBr", "space_group": "Fm-3m", "share_of_atoms": 0.2, "formation_energy_eV_per_atom": -1.979, "structure_is_from": "the Materials Project"}, {"formula": "RbBr", "space_group": "Pm-3m", "share_of_atoms": 0.1, "formation_energy_eV_per_atom": -1.985, "structure_is_from": "the Materials Project"}], "energy_above_that_mixture_meV_per_atom": 76}, "notes_on_the_results": {"notes": ["The RbBr in the mixture lies 3 meV per atom below its usual form, which is in space group Fm-3m (COD 9009737).", "No moments survive from a start with parallel spins.", "The band gap is direct, at L."], "on_the_method": {"known_error": "On compounds with a large volume per atom in our tests, it missed measured formation enthalpies by 0.06 eV per atom and volumes by 1.7% on average. Its competing phases and elements may have used any of our builds. Put on one zero, their energies agreed within 0.13 meV per atom in nine of ten, but about one magnetic run in fifty ended in another state."}}, "run_times": {"relaxation_and_ground_state": ["r²SCAN+rVV10 single point (10 atoms, 3×3×3 k-mesh, spin-polarised): 12 s on 4 vCPUs (Intel Xeon).", "r²SCAN+rVV10 relaxation (10 atoms, 3×3×3 k-mesh, 5 steps): 12 s on 4 vCPUs (Intel Xeon).", "r²SCAN+rVV10 relaxation (10 atoms, 5×5×5 k-mesh, 2 steps): 7 s on 16 vCPUs (Intel Xeon).", "r²SCAN+rVV10 single point with band energies, 2 runs (10 atoms, 3×3×3 k-mesh): 6 s (bands at 3 k-points) and 10 s (bands at 22 k-points) on 4 vCPUs (Intel Xeon).", "Together these used 4.5 vCPU-minutes."]}}